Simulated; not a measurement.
{"property": "formation energy and charge levels of a defect in a 2D semiconductor or insulator", "host": "monolayer MoSSe (Janus 2H)", "formula": "MoSSe", "defect": "P on a site of Se", "symbol": "P_Se", "series": ["Atoms on a site of Se, in monolayer MoSSe, with what is put in changing", "Monolayers with P on the site of an anion, with the host changing"], "method": "Plane-wave PAW DFT in our DFT code, on a free-standing monolayer that repeats only in its plane, with no symmetry and no vibrations. r²SCAN+rVV10 made 54 rough relaxations in a cell of 48 sites at one k-point, from different sites, remade bonds, random moves and net spins, and from the lowest neutral shapes among 120 relaxations in the learned potential PET-MAD and in another. r²SCAN+rVV10 relaxed the lowest few at each charge in the main cell of 108 sites at Γ, and HSE06, which has no dispersion here, relaxed the lowest few of those, and each charge's shape at the next. r²SCAN+rVV10 also tried HSE06's lowest. rev-vdW-DF2 relaxed only r²SCAN+rVV10's lowest, or failing that HSE06's. Each of these three functionals has its own lattice, which is held. Forces were brought under 0.025 eV/Å. The charges from −2 to +2 were tried. The screened hybrid is a single point on HSE06's structure. It is r²SCAN with a share of exact exchange that follows the sheet's calculated screening, from 6% at short range to 100% at long range. Spin–orbit coupling is only in the values that name it, which are single points with any moment along the normal. Each listed charge's lowest state in the main cell was tested by our DFT code's search for lower electronic states. A charged cell is corrected to a lone defect by our own form of the dielectric-slab correction (after Komsa and others, Phys. Rev. X 4, 031044), with r²SCAN+rVV10's static polarisabilities and the far atoms' potentials.", "lab_check_and_known_error": "This kind missed its lab check for levels, sites and ionisation energies, and passed it for the type of doping. The levels were measured by tunnelling in Mo and W dichalcogenides on substrates, while these sheets are free, and are themselves uncertain by 0.1 to 0.35 eV. With spin–orbit shifts added, HSE06's one-electron levels missed 21 measured depths by 0.30 eV on average (14% of the gap, against a mark of 10%), mostly by being shallower, and ordered 87% of clearly different pairs rightly. Its charge transition levels missed 12 by 0.29 eV (15%), the screened hybrid's by 0.27 (14%), and both ordered only 55% rightly. HSE06 had the measured type of doping in 24 of 26 cases, and the site, shape or spin in 10 of 14, some of them measured on thicker crystals, and two hosts' ionisation energies missed by 3% on average. Before doubtful measurements were set aside those were 25 of 29, 10 of 15 and, for three hosts, 6%. No formation energy was checked against a measurement. In r²SCAN+rVV10, and mostly in Mo and W dichalcogenides, a cell about twice as large moved formation energies and levels by 0.02 eV on average (under 1% of the mean energy or gap), though a shallow carrier's can move by 0.2. In that functional VASP repeated 49 formation energies to 0.02 eV on average (0.7% of their mean size), and 99 levels to under 0.01 eV (0.3% of the gap). In 59 cases from across this kind, a search with three times the starts found an HSE06 state that was over 0.1 eV lower (4% of a typical gap) at 10 of 195 charges, by up to 0.85 eV, though at none in a Mo or W dichalcogenide.", "definitions": "A defect counts as named while its guests stay near their sites and no other atom leaves its own by most of a bond. Other defects of the same atoms, such as swaps, weren't searched in full. Charge transition levels are thermodynamic, between the lowest shapes and spins found at each charge, and include the weakly screened energy of charging a sheet in vacuum. Of the band gaps, only the screened hybrid's and G₀W₀'s have that energy too, so a level just beyond another method's edge (a negative depth) can be inside a free sheet's gap. The screened hybrid's depths can be a few tenths of an eV too large, as its gap is mostly wider than G₀W₀'s and lacks spin–orbit coupling. A substrate or a dielectric would narrow the gap, and make donors and acceptors shallower. A carrier spreads over the cell if its mean weight on the outer half of the atoms is over 60% of that on all. A charge that is only such a carrier isn't counted, and a method that doesn't hold a charge has no value for its levels. A defect that is positive at mid-gap acts as a donor, and one that is negative as an acceptor, while a neutral one may still be a deep trap. There two charges are given where a level lies within 0.1 eV, and a neutral defect's spread carrier counts as given up. The screening length is 2π times the in-plane polarisability. One-electron levels are Kohn–Sham eigenvalues above that method's valence band, aligned by the far atoms with no charge correction. They're among the ten bands on either side of the last filled one, less those that spread over the cell. Without spin or spin–orbit coupling each holds two electrons. HSE06's solid reservoirs have r²SCAN+rVV10's cells, which are scaled to its own minimum unless they hold layers, chains or molecules. In a limit that is rich in one of the host's elements, the monolayer sets the other's, and no further compound is considered. A method in which the monolayer is unstable against its elements has no such limits. Heights count from the bent sheet, and nearest atoms are in Å from the defect's middle, with z along the normal. Moments are Hirshfeld's. A small v is a vacancy.", "notes": ["At the charge +2, r²SCAN+rVV10 didn't hold a further hole at the defect.", "At the charge -2, r²SCAN+rVV10 didn't hold a further electron at the defect."], "host_values": {"vacuum": "Energies count from the mean of the two faces' vacuum levels. In HSE06 that of the S face, at positive z, lies 0.78 eV above the Se face's.", "lattice_constants_Å": {"HSE06": [3.215], "r²SCAN+rVV10": [3.237], "rev-vdW-DF2": [3.236]}, "bonds_in_HSE06_Å": {"Mo–S": [2.4], "Mo–Se": [2.5]}, "band_gap_eV": {"HSE06": 2.1, "screened hybrid": 2.59, "r²SCAN+rVV10": 1.67, "rev-vdW-DF2": 1.61, "r²SCAN+rVV10 with spin–orbit coupling": 1.6, "G₀W₀ from r²SCAN, on HSE06's structure": 2.33}, "valence_band_from_the_vacuum_eV": {"HSE06": -6.07, "screened hybrid": -6.33, "r²SCAN+rVV10": -5.88, "rev-vdW-DF2": -5.86, "r²SCAN+rVV10 with spin–orbit coupling": -5.82}, "static_screening_length_in_r²SCAN+rVV10_Å": 46.3, "formation_energy_eV_per_formula_unit": {"HSE06": -2.58, "r²SCAN+rVV10": -2.38, "rev-vdW-DF2": -2.23}}, "formation_energy_when_neutral_eV": {"from black P and solid Se (P3_121)": {"HSE06": 1.61, "r²SCAN+rVV10": 1.54, "rev-vdW-DF2": 1.44}}, "charge_with_the_Fermi_level_at_mid_gap": {"HSE06": "-1", "screened hybrid": "-1", "r²SCAN+rVV10": "-1", "rev-vdW-DF2": "-1"}, "charges_stable_within_the_gap": {"HSE06": [0, -1], "screened hybrid": [0, -1]}, "charge_transition_levels": [{"transition": "(+1/0)", "caution": "Some of these results are doubtful; see the notes after them.", "from_the_vacuum_eV": {"HSE06": -6.43, "screened hybrid": -6.37, "r²SCAN+rVV10": -6.16, "rev-vdW-DF2": -6.18, "r²SCAN+rVV10 with spin–orbit coupling": -6.15}, "above_the_valence_band_eV": {"HSE06": -0.37, "screened hybrid": -0.04, "r²SCAN+rVV10": -0.28, "rev-vdW-DF2": -0.31, "r²SCAN+rVV10 with spin–orbit coupling": -0.34}, "below_the_conduction_band_eV": {"HSE06": 2.47, "screened hybrid": 2.63, "r²SCAN+rVV10": 1.95, "rev-vdW-DF2": 1.93, "r²SCAN+rVV10 with spin–orbit coupling": 1.94}, "notes_on_the_results": {"caution": ["At the charge +1 the carrier is lower when spread over the cell in HSE06, where a higher state that holds it is counted."]}}, {"transition": "(0/-1)", "from_the_vacuum_eV": {"HSE06": -5.43, "screened hybrid": -5.41, "r²SCAN+rVV10": -5.35, "rev-vdW-DF2": -5.4, "r²SCAN+rVV10 with spin–orbit coupling": -5.35}, "above_the_valence_band_eV": {"HSE06": 0.64, "screened hybrid": 0.92, "r²SCAN+rVV10": 0.53, "rev-vdW-DF2": 0.46, "r²SCAN+rVV10 with spin–orbit coupling": 0.47}, "below_the_conduction_band_eV": {"HSE06": 1.46, "screened hybrid": 1.67, "r²SCAN+rVV10": 1.14, "rev-vdW-DF2": 1.15, "r²SCAN+rVV10 with spin–orbit coupling": 1.13}}], "agreement_of_the_methods": "HSE06, r²SCAN+rVV10 and rev-vdW-DF2 agree on the sign of the formation energy from the elements, and span 0.17 eV, or 11% of the largest. HSE06, screened hybrid, r²SCAN+rVV10 and rev-vdW-DF2 agree on its charge at mid-gap. From the vacuum, the 4 functionals' (+1/0) levels span 0.27 eV, or 13% of HSE06's gap. From the vacuum, the 4 functionals' (0/-1) levels span 0.08 eV, or 4% of HSE06's gap.", "states": [{"charge": 1, "method": "HSE06", "net_spin_μB": 0, "structure": "One P lies 0.29 Å inwards from a site of Se, with 3 Mo at 2.34 Å.", "one_electron_levels_in_the_gap_eV": {"HSE06": ["0.20: empty, 53% on Mo, 19% on S, 17% on P, 11% on Se"], "r²SCAN+rVV10 with spin–orbit coupling": ["0.05 (×2): empty"]}, "charge_correction_eV": 0.73, "nearest_atoms": ["P 0.00 0.00 -1.27", "Mo 1.60 0.92 0.16", "Mo 0.01 -1.85 0.16", "Mo -1.60 0.93 0.16", "S 0.00 0.00 1.70", "Se -1.61 -2.77 -1.55", "Se 1.60 2.79 -1.55", "Se -3.21 -0.01 -1.55", "Se 3.21 -0.01 -1.55", "Se -1.60 2.79 -1.55", "Se 1.62 -2.78 -1.55"]}, {"charge": 0, "method": "HSE06", "net_spin_μB": 1, "structure": "One P lies 0.27 Å inwards from a site of Se, with 3 Mo at 2.35 Å.", "largest_moments_μB": ["P 0.39", "Mo 0.11", "Mo 0.10", "Mo 0.10"], "Bader_charges_e": ["P -0.43"], "one_electron_levels_in_the_gap_eV": {"HSE06": ["0.65: down, empty, 41% on Mo, 34% on P, 15% on Se, 9% on S"], "r²SCAN+rVV10 with spin–orbit coupling": ["0.18: empty"]}, "nearest_atoms": ["P 0.00 0.00 -1.30", "Mo -1.61 0.93 0.14", "Mo 0.00 -1.86 0.14", "Mo 1.61 0.93 0.14", "S 0.00 0.00 1.68", "Se -3.20 -0.01 -1.57", "Se -1.59 2.78 -1.57", "Se 1.61 -2.77 -1.57", "Se 1.60 2.77 -1.57", "Se -1.60 -2.77 -1.57", "Se 3.20 -0.01 -1.57"]}, {"charge": -1, "method": "HSE06", "net_spin_μB": 0, "structure": "One P lies 0.11 Å inwards from a site of Se, with 3 Mo at 2.43 Å.", "Bader_charges_e": ["P -0.51"], "one_electron_levels_in_the_gap_eV": {"HSE06": ["0.08: filled, 55% on Mo, 22% on S, 12% on P, 10% on Se"], "r²SCAN+rVV10 with spin–orbit coupling": ["0.10 (×2): filled"]}, "charge_correction_eV": 0.76, "nearest_atoms": ["P 0.00 0.00 -1.46", "Mo 0.00 -1.83 0.14", "Mo -1.58 0.92 0.14", "Mo 1.58 0.91 0.14", "S 0.00 0.00 1.69", "Se -3.17 0.00 -1.56", "Se 1.59 -2.75 -1.56", "Se 3.17 0.00 -1.56", "Se 1.59 2.75 -1.56", "Se -1.58 -2.75 -1.57", "Se -1.59 2.75 -1.56"]}], "run_times": ["r²SCAN+rVV10 single point in our DFT code (48 atoms): 18 s on 4 vCPUs (AMD EPYC).", "r²SCAN+rVV10 rough relaxations of the search, up to eight in turn, in our DFT code, 15 runs (48 atoms): 28 to 2,331 s each on 4 vCPUs (AMD EPYC, Intel Xeon).", "relaxations with a learned potential, and not DFT (48 atoms): 6 s on one shared H100.", "relaxations with the learned potential PET-MAD, and not DFT (48 atoms): 88 s on 16 vCPUs (AMD EPYC).", "r²SCAN+rVV10 single point in our DFT code, 5 runs (108 atoms): 32 to 145 s each on 16 vCPUs (AMD EPYC, Intel Xeon).", "r²SCAN+rVV10 relaxation in our DFT code, 7 runs (108 atoms): 120 to 444 s each on 16 vCPUs (AMD EPYC, Intel Xeon).", "HSE06 single point in our DFT code (108 atoms): 18 s on one H200.", "HSE06 relaxation in our DFT code, 6 runs (108 atoms): 13 to 26 s each on one H100.", "HSE06 search for a lower electronic state in our DFT code, 3 runs (108 atoms): 33 to 335 s each on one H100.", "r²SCAN+rVV10 search for a lower electronic state in our DFT code, 3 runs (108 atoms): 401 to 1,752 s each on 16 vCPUs (AMD EPYC, Intel Xeon).", "screened hybrid single point in our DFT code (108 atoms): 24 s on one H200.", "screened hybrid single point with a search for a lower electronic state in our DFT code, 3 runs (108 atoms): 37 to 78 s each on one H100.", "rev-vdW-DF2 single point in our DFT code (108 atoms): 30 s on 16 vCPUs (AMD EPYC).", "rev-vdW-DF2 relaxation with a search for a lower electronic state in our DFT code, 3 runs (108 atoms): 78 to 207 s each on 16 vCPUs (Intel Xeon).", "r²SCAN+rVV10 spin–orbit single point in our DFT code (108 atoms): 14 s on one H200.", "r²SCAN+rVV10 spin–orbit single point with a search for a lower electronic state in our DFT code, 3 runs (108 atoms): 17 to 38 s each on one H100."]}